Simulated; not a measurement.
{"formula": "K3Bi3NpS8", "space_group": "R-3m", "property": "band gap", "method": {"name": "HSE06, without phonons or spin–orbit coupling", "program": "dft", "known_error": "We have no test on such magnets, and in our tests on four magnetic dioxides of actinides HSE06 missed the measured gap by 0.3 eV on average."}, "notes": ["Whether the gap is direct is judged in the zone of the magnetic cell, which is twice as large as the crystal's primitive cell and folds its bands.", "Spin–orbit coupling, which is left out, splits a partly filled f shell, and may change this gap markedly.", "The remaining notes are on the crystal's structure and ground state.", "A partly filled 5f shell has several states in r²SCAN, and a calculation can end in one that is up to 0.1 eV per atom above the lowest, with another gap and another ranking of the magnetic orders.", "The ground state's moments on neptunium are the spins alone, without the orbital moments that spin–orbit coupling brings. The real moments on neptunium, and their order, may be quite different, or they may vanish.", "r²SCAN puts the filled 5f levels of neptunium too high and the empty ones too low, so the real gap may be much wider than r²SCAN's.", "r²SCAN+rVV10 can choose the wrong magnetic order, or give one to a crystal that really has none."], "caution": "The crystal's structure or ground state is in some doubt; see the notes after the results.", "values": {"band_gap_eV": 2.35, "gap_type": "indirect", "least_direct_gap_eV": 2.48, "band_gap_with_spin_orbit_eV": null}, "structure": {"cell": {"a": 8.14, "c": 22.256}, "sites": [["K", "9d", 0.5, 0, 0.5], ["Bi", "9e", 0.5, 0, 0], ["Np", "3a", 0, 0, 0], ["S", "6c", 0, 0, 0.2622], ["S", "18h", 0.1599, 0.8401, 0.0675]], "relaxed_in": "r²SCAN+rVV10", "starting_structure": "a calculated one from the Alexandria database"}, "ground_state": {"method": "r²SCAN+rVV10", "program": "dft", "energy_above_hull_meV_per_atom": 2, "band_gap_eV": 1.51, "band_gap_with_spin_orbit_eV": 1.12, "magnetic_order": "antiferromagnetic"}, "notes_on_the_results": {"notes": ["HSE06 with spin–orbit coupling isn't set up here for magnets. The change that the coupling makes in r²SCAN+rVV10 would leave a gap of 1.96 eV, but what it does to this partly filled shell there needn't hold in HSE06.", "The remaining notes are on the crystal's structure and ground state.", "The ground state's band edges weren't searched for again with spin–orbit coupling, so its gap with that may be too wide."]}, "run_times": {"this_property": ["HSE06 single point with band energies, 2 runs (30 atoms, 15 k-points, bands at 5 k-points, spin-polarised): 12 to 13 min each on 32 vCPUs (Intel Xeon).", "PBEsol+U single point, 2 runs (30 atoms, 3 k-points, spin-polarised): 29 to 54 s each on 4 vCPUs (Intel Xeon).", "PBEsol+U search for the lowest filling of the orbitals (30 atoms, 3 k-points, spin-polarised, light settings): 5.8 min on 4 vCPUs (Intel Xeon).", "Together these used 14 vCPU-hours."]}}